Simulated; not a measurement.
{"formula": "Bi4Te3", "space_group": "R-3m", "property": "electric field gradients and quadrupole couplings", "method": {"name": "r²SCAN+rVV10", "program": "dft", "known_error": "In our tests on 74 crystals, 83 quadrupole couplings of various elements lay typically 10% from the measured ones, and within 25% four times in five, though small ones can be far off."}, "notes": ["The gradients are for atoms at rest. Vzz is the tensor's principal value of largest size. A coupling is the size of eQVzz/h, for the isotope's tabulated quadrupole moment Q (Stone, IAEA, INDC(NDS)-0833, 2021, and for Bi arXiv:2503.19488). A site's number counts its element's sites in the structure's order. The gradients are calculated with harder PAW data than usual, which can change the gradients at elements other than Bi by about a tenth.", "Spin–orbit coupling is left out, which can move the gradients at and beside Bi and Te. In our tests it moved some heavy elements' by next to nothing, and Bi's in Bi₂Se₃ by over half.", "The remaining notes are on the crystal's structure and ground state.", "A crystal with this formula and space group has been made, but this one began from another, predicted structure, and needn't have the same arrangement of atoms."], "caution": "Some of these results are doubtful; see the notes after them.", "values": {"sites": {"Bi1": {"Vzz_1e21_V_per_m2": 1.16, "asymmetry": 0.0, "Vzz_axis": "along c", "isotope": "209Bi", "quadrupole_coupling_size_MHz": 11.8, "highest_NQR_line_MHz": 1.97}, "Bi2": {"Vzz_1e21_V_per_m2": 2.91, "asymmetry": 0.0, "Vzz_axis": "along c", "isotope": "209Bi", "quadrupole_coupling_size_MHz": 29.7, "highest_NQR_line_MHz": 4.95}, "Bi3": {"Vzz_1e21_V_per_m2": -2.37, "asymmetry": 0.0, "Vzz_axis": "along c", "isotope": "209Bi", "quadrupole_coupling_size_MHz": 24.2, "highest_NQR_line_MHz": 4.04}, "Bi4": {"Vzz_1e21_V_per_m2": 0.71, "asymmetry": 0.0, "Vzz_axis": "along c", "isotope": "209Bi", "quadrupole_coupling_size_MHz": 7.23, "highest_NQR_line_MHz": 1.2}, "Te1": {"Vzz_1e21_V_per_m2": 8.16, "asymmetry": 0.0}, "Te2": {"Vzz_1e21_V_per_m2": -6.23, "asymmetry": 0.0}, "Te3": {"Vzz_1e21_V_per_m2": -1.96, "asymmetry": 0.0}}}, "structure": {"cell": {"a": 4.438, "c": 86.338}, "sites": [["Bi", "6c", 0, 0, 0.0339], ["Bi", "6c", 0, 0, 0.2497], ["Bi", "6c", 0, 0, 0.3186], ["Bi", "6c", 0, 0, 0.4635], ["Te", "6c", 0, 0, 0.1067], ["Te", "6c", 0, 0, 0.1836], ["Te", "6c", 0, 0, 0.3972]], "relaxed_in": "r²SCAN+rVV10", "starting_structure": "a guess, made by putting other elements into another crystal's structure, and relaxing or resizing it with learned potentials"}, "ground_state": {"method": "r²SCAN+rVV10", "program": "dft", "energy_above_hull_meV_per_atom": 9, "magnetic_order": "none"}, "notes_on_the_results": {"notes": ["By Löwdin's projections, Bi1's p orbital along the axis of Vzz holds 1.05 electrons, and the two across it 1.01 each on average; Bi2's p orbital along the axis of Vzz holds 0.87 electrons, and the two across it 0.88 each on average; Bi3's p orbital along the axis of Vzz holds 1.07 electrons, and the two across it 1.03 each on average. These counts move charge from anions to cations, so they compare only between sites with like neighbours, and to about 0.03 electron. In our tests an imbalance of under 0.2 electron followed the gradient poorly.", "At Te1, Te2 and Te3, a coarser mesh of k-points may change the gradient by up to a quarter, or by 0.04 × 10²¹ V/m² where it is small.", "The remaining notes are on the crystal's structure and ground state.", "The crystal lies 9 meV per atom above another structure of this formula, a measured one (COD 9011203) in space group R-3m too but with its atoms arranged differently.", "The ground state's bands, in r²SCAN+rVV10, touch or overlap only slightly, and that functional can close a real gap.", "Spin–orbit coupling takes the ground state's density of states at the Fermi level from 0.04 to 0.07 per eV per atom."]}, "run_times": {"this_property": ["r²SCAN+rVV10 single point with electric field gradients, 2 runs (14 atoms, 800 eV cutoff): 50 s (256 k-points) and 72 s (392 k-points) on 16 vCPUs (AMD EPYC).", "r²SCAN+rVV10 single point (14 atoms, 256 k-points): 35 s on 16 vCPUs (Intel Xeon).", "Together these used 42 vCPU-minutes."]}}